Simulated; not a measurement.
{"formula": "CuGaTeS", "space_group": "Cc", "property": "relaxed structure and formation energy", "method": {"name": "r²SCAN", "program": "dft", "known_error": "On compounds other than oxides and halides in our tests, it missed measured formation enthalpies by 0.06 eV per atom and volumes by 1.6% on average. Its competing phases and elements may have used any of our builds. Put on one zero, their energies agreed within 0.13 meV per atom in nine of ten, but about one magnetic run in fifty ended in another state."}, "notes": ["A learned potential took the relaxation's first steps, and DFT finished it. No distortion of lower symmetry was looked for, except any that an order of spins or orbitals brings, so the crystal may be unstable against one.", "The values with spin–orbit coupling rest on a further run, with no atom moved. All the others leave it out.", "The hull is built from a list of measured and predicted phases of these elements, in the same method. Most of those were relaxed by a learned potential and then loosely by DFT, which in a few left the potential's cell as it was.", "In our tests the cohesive energies of 22 transition metals missed by 0.4 eV per atom on average, and a compound carries its elements' errors in proportion.", "The formation energy is relative to fcc Cu, α-Ga, trigonal Te and orthorhombic S₈.", "Our list of phases has no other structure of this formula, so none was compared.", "r²SCAN puts Cu's and Ag's filled d levels too high, so such a compound's gap is typically 0.6 to 1.1 eV too narrow, and can close."], "structure": {"cell": {"a": 8.021, "b": 8.025, "c": 6.854, "beta": 124.91}, "sites": [["Cu", "4a", 0, 0.1517, 0], ["Ga", "4a", 0.0433, 0.3916, 0.4996], ["Te", "4a", 0.1456, 0.1189, 0.7502], ["S", "4a", 0.1524, 0.3752, 0.2495]], "relaxed_in": "r²SCAN", "before_relaxation": {"source": "a calculated one from the Open Quantum Materials Database", "space_group": "Cc", "cell": {"a": 8.083, "b": 8.082, "c": 6.894, "beta": 125.16}, "sites": [["Cu", "4a", 0, 0.1492, 0], ["Ga", "4a", 0.0438, 0.3939, 0.4993], ["Te", "4a", 0.1444, 0.1196, 0.7501], ["S", "4a", 0.1531, 0.3724, 0.2491]]}}, "values": {"formation_energy_eV_per_atom": -0.489, "energy_above_hull_meV_per_atom": 40, "cohesive_energy_eV_per_atom": 3.48, "band_gap_eV": 0.92, "gap_is_direct": true, "least_direct_gap_eV": 0.92, "density_g_per_cm3": 5.38, "volume_Å3_per_atom": 22.61, "magnetic_order": "none", "formation_energy_with_spin_orbit_eV_per_atom": -0.484, "band_gap_with_spin_orbit_eV": 0.89, "least_direct_gap_with_spin_orbit_eV": 0.89, "dimensions_of_bonding": 3, "is_polar": true, "nearest_neighbours_Å": {"Cu–S": 2.29, "Ga–S": 2.33, "Cu–Te": 2.58}, "neighbours": {"Cu": "2 S at 2.29 and 2.30 Å (122° apart) and 2 Te at 2.58 and 2.59 Å [CuS₂Te₂ tetrahedron, angles 99 to 122°]", "Ga": "2 S at 2.33 and 2.34 Å (116° apart) and 2 Te at 2.61 and 2.62 Å [GaS₂Te₂ tetrahedron, angles 102 to 116°]", "Te": "2 Cu at 2.58 and 2.59 Å and 2 Ga at 2.61 and 2.62 Å", "S": "2 Cu at 2.29 and 2.30 Å and 2 Ga at 2.33 and 2.34 Å"}, "shortest_distances_of_other_pairs_Å": {"Cu–Ga": 3.68, "Cu–Cu": 3.82, "Ga–Ga": 3.84}, "lowest_mixture_of_other_formulas": [{"formula": "CuGaS2", "space_group": "I-42d", "share_of_atoms": 0.5, "formation_energy_eV_per_atom": -0.712, "structure_is_from": "the Materials Project"}, {"formula": "CuGaTe2", "space_group": "I-42d", "share_of_atoms": 0.5, "formation_energy_eV_per_atom": -0.345, "structure_is_from": "the Materials Project"}], "energy_above_that_mixture_meV_per_atom": 40}, "notes_on_the_results": {"notes": ["Through its 2 Te and 2 S, Cu shares corners with 4 Cu (Cu–S/Te–Cu 109 to 113°) and 8 Ga. Through its 2 Te and 2 S, Ga shares corners with 8 Cu and 4 Ga (Ga–S/Te–Ga 105 to 111°).", "No moments survive from a start with parallel spins.", "The band gap is direct, at Γ."]}, "run_times": {"relaxation_and_ground_state": ["The learned potential PET-MAD, first guess at the structure, which DFT may not use (8 atoms): 19 s on 4 vCPUs (AMD EPYC).", "r²SCAN single point, 4 runs (8 atoms): from 11 s (75 k-points) to 24 s (200 k-points) on 4 vCPUs (AMD EPYC), summing to 70 s.", "r²SCAN relaxation (8 atoms, 5×5×5 k-mesh, 6 steps): 8 s on 16 vCPUs (AMD EPYC).", "r²SCAN single point with band energies (8 atoms, 128 k-points, bands at 186 k-points): 15 s on 16 vCPUs (Intel Xeon).", "r²SCAN single point with band energies (8 atoms, 128 k-points, bands at 5 k-points): 16 s on 4 vCPUs (AMD EPYC).", "r²SCAN+SOC single point with band energies (8 atoms, 75 k-points, bands at 10 k-points): 13 s on 16 vCPUs (AMD EPYC).", "Together these used 17 vCPU-minutes."]}}